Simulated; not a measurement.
{"formula": "Fe2RuSi", "space_group": "P4mm", "property": "magnetic ground state among collinear orders", "method": {"name": "r²SCAN", "program": "dft", "known_error": "On metals of V to Ni other than oxides and halides in our tests, it told rightly whether a magnet has a net moment or is an antiferromagnet in 82 of 96, made strong magnets' net moments 14% too large on average, and gave moments to 13 of 22 that have no magnetic order. Its competing phases and elements may have used any of our builds. Put on one zero, their energies agreed within 0.13 meV per atom in nine of ten, but about one magnetic run in fifty ended in another state."}, "notes": ["The moments are spins alone, and a site's is that within a sphere whose radius is about 0.4 of its atom's shortest bond.", "A label such as Fe1 counts that element's sites, in the structure's order.", "r²SCAN puts the magnetic metals Cr, Fe and Co too low in energy beside many of their compounds, so one that has been made can seem unstable, most of all where that element is among its competing phases.", "Plain r²SCAN's moments in the antiferromagnetic metals that we tested were about right where the measured ones are large, but 1 to 2 μB too high where those are about 2 μB or less. Plain r²SCAN also gives moments, small or large, to many metals that have no magnetic order."], "caution": "Some of these results are doubtful; see the notes after them.", "values": {"magnetic_order": "antiferromagnetic", "kind_of_order_is_decided_in_this_method": true, "net_moment_μB_per_formula_unit": 0.0, "site_moments_μB": {"Fe1": [2.09, -2.09], "Fe2": [3.04, -3.04], "Ru": [0.38, -0.38], "Si": [0.07, -0.07]}, "list_of_orders": [{"order": "the ground state's order (spins opposed in none of the Fe1–Fe2 pairs at 2.45 Å, all at 4.77 Å and none at 4.80 Å)", "energy_meV_per_magnetic_atom": -10.7}, {"order": "parallel spins", "energy_meV_per_magnetic_atom": 0}, {"order": "spins opposed in half of the Fe1–Fe2 pairs at 2.45 Å, half at 4.77 Å, half at 4.80 Å and all of the Fe1–Fe1 pairs at 5.62 Å", "energy_meV_per_magnetic_atom": 170}]}, "measured": ["Measured on Fe2RuSi (Fm-3m): saturation moment per atom 1.218 μB (saturation magnetization at 5 K)."], "structure": {"cell": {"a": 2.914, "c": 5.629}, "sites": [["Fe", "1a", 0, 0, 0], ["Fe", "1b", 0.5, 0.5, 0.2383], ["Ru", "1a", 0, 0, 0.5192], ["Si", "1b", 0.5, 0.5, 0.7657]], "relaxed_in": "r²SCAN", "starting_structure": "a calculated one from the Alexandria database"}, "ground_state": {"method": "r²SCAN", "program": "dft", "energy_above_hull_meV_per_atom": 87}, "notes_on_the_results": {"notes": ["By their coarse meshes of k-points, the list's energies can be several meV off.", "Another structure of this formula, one built by analogy in space group F-43m, lies 54 meV per atom below the crystal.", "Spins are parallel out to 4.12 Å, and opposed in all of the Fe1–Fe2 pairs at 4.76 Å and in none at 4.80 Å. The spins form (001) layers 1.3 to 4.3 Å apart, two up and two down.", "This is the lowest state found from 17 collinear starts. The list's distances and energies, per Fe, are from rougher runs with fewer k-points, on the structure relaxed from parallel spins. With the two compared states relaxed and with the full k-points, this state lies 12.2 meV per Fe below parallel spins. The list leaves out further states, from +178 up."]}}